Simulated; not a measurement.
{"material": "amorphous La₅₆Al₄₄ oxynitride with 30% N", "family": "amorphous high-κ oxides", "design": {"base": "La", "second": "Al", "second_percent": 44, "third": null, "third_percent": 0, "fourth": null, "fourth_percent": 0, "nitrogen": 30}, "nominal_atomic_percent": {"Al": 19.09, "La": 24.3, "N": 16.98, "O": 39.62}, "method": "One cell of this glass, which learned potentials quenched from the melt and DFT then relaxed. One cell's values scatter about the glass's. Springs kept the hot anions from pairing. So fast a quench leaves more disorder than a real glass has, and the composition may really crystallise or unmix. VASP then calculated the cells in r²SCAN+rVV10 at one k-point, without spin. A cell counts as relaxed if no force is over 0.15 eV/Å. A learned potential proposes how the ions follow a strain or a field, and directions in which it slides are pinned. That can leave one cell's modulus a fifth too high. The moduli are Voigt's averages, an upper bound. Neighbours are counted within 1.32 times the cation's usual distance to its three nearest anions, and their means are over the cations. The mean bond length averages each kind of bond's median. The formation energy is from the elements' crystals and molecules, whose runs had their own cutoff and k-meshes, with no correction. The electrons' responses are plain r²SCAN's. The spectrum is of independent electrons on a finer mesh, with the empty bands raised by HSE06's shift. Tauc's line is fitted where α is 30,000 to 200,000 per cm, and no gap is given where it ends well below the cells' lowest transitions. The index is at 633 nm, from ε∞ in a finite field, with that spectrum's dispersion.", "check_against_measurements": {"summary": "Against measurements on dense films and bulk glasses of oxides and oxynitrides, this method's mean error, and its root-mean-square error in a change, were: density 1% low and 5% (45 cases); Young's modulus 18% low and 21% (29 cases); index 1% high and 3% (34 cases); dielectric constant κ 3% low and 37% (76 cases); Tauc gap 13% low and 23% (31 cases, and 1 with no value). Over amorphous materials of all sorts, they were 1% high and 2% for 50 bond lengths, and 1% high and 13% for 53 coordination numbers. No formation energy or thermal conductivity was compared.", "properties": {"density": {"bar": "met", "least_change_taken_as_resolved": "12%"}, "Young's modulus": {"bar": "missed, with an error in a change of 21% (23% among films), against a bar of 11% and 64% for predicting no change", "least_change_taken_as_resolved": "26%"}, "refractive index": {"bar": "missed, with an error in a change of 4.1% among films, against a bar of 3.5% and 19% for predicting no change", "least_change_taken_as_resolved": "7%"}, "dielectric constant κ": {"bar": "missed, with an error in a change of 37% (45% among films), against a bar of 15% and 90% for predicting no change", "least_change_taken_as_resolved": "57%"}, "Tauc gap": {"bar": "missed, with an error in a change of 23%, against a bar of 9% and 39% for predicting no change", "least_change_taken_as_resolved": "26%"}, "mean bond length": {"bar": "missed, with an error in a change of 2.7% among films, against a bar of 2% and 22% for predicting no change", "least_change_taken_as_resolved": "4%"}, "mean coordination number": {"bar": "missed, with an error in a change of 13% (15% among films), against a bar of 10% and 69% for predicting no change", "least_change_taken_as_resolved": "17%"}}}, "known_limit": "In the comparison with measurements, five of nine films with much La or Zr had a calculated κ of 1.6 to 1.8 times the measured one, though two of LaLuO₃ had a third too little. So a rise in κ that comes from adding either may not be real.", "atoms_in_the_cell": {"Al": 18, "La": 24, "N": 16, "O": 39}, "density_g_per_cm3": 5.285, "youngs_modulus_gpa": 86.986, "mean_coordination": 5.357, "mean_bond_length_angstrom": 2.28, "formation_energy_ev_per_atom": -2.839, "static_dielectric_constant": 26.753, "refractive_index": 2.127, "tauc_gap_ev": 3.673, "bulk_modulus_gpa": 82.296, "shear_modulus_gpa": 32.854, "electronic_dielectric_constant": 4.323, "hse06_gap_between_levels_at_gamma_ev": 2.927, "failures": [], "structure_from_the_learned_potential": {"cubic_cell_side_angstrom": 11.386, "positions_angstrom": {"Al": [[8.643, 5.155, 7.221], [9.923, 7.538, 10.87], [8.461, 10.905, 5.657], [1.853, 0.869, 10.037], [8.126, 3.87, 10.398], [3.322, 4.569, 7.839], [5.535, 4.671, 0.042], [1.583, 5.928, 1.816], [3.749, 8.039, 8.2], [0.705, 1.797, 3.225], [1.859, 8.832, 5.484], [3.724, 7.543, 0.311], [5.597, 1.045, 4.236], [1.678, 10.143, 7.662], [11.108, 10.272, 11.234], [0.929, 7.959, 9.983], [3.7, 6.053, 9.748], [10.88, 10.903, 4.945]], "La": [[8.015, 7.417, 4.436], [5.331, 9.974, 6.377], [0.067, 4.481, 9.129], [7.813, 10.829, 2.472], [9.832, 3.08, 5.434], [7.782, 10.402, 9.576], [9.842, 1.613, 0.298], [7.126, 7.351, 0.859], [4.376, 7.608, 3.451], [11.314, 8.879, 2.563], [2.392, 3.286, 0.34], [4.141, 10.249, 10.472], [6.638, 2.718, 8.047], [3.15, 11.016, 2.848], [5.935, 1.698, 0.26], [5.603, 5.321, 5.798], [10.343, 4.879, 1.715], [10.674, 0.804, 8.099], [3.672, 3.436, 3.388], [7.271, 3.831, 2.857], [1.143, 5.379, 5.06], [2.593, 1.84, 6.412], [6.675, 7.044, 8.817], [10.462, 7.802, 7.373]], "N": [[7.883, 1.995, 10.04], [9.449, 9.659, 4.496], [2.806, 7.719, 10.016], [4.702, 3.659, 1.316], [10.931, 6.787, 9.433], [5.041, 6.393, 10.994], [7.642, 3.931, 6.313], [5.29, 9.062, 8.685], [4.049, 0.52, 5.068], [9.83, 0.727, 5.847], [8.235, 8.157, 10.244], [1.837, 0.46, 8.248], [3.004, 9.097, 6.931], [0.035, 8.521, 0.124], [4.239, 6.222, 7.965], [2.422, 8.955, 3.779]], "O": [[2.248, 1.769, 2.33], [7.884, 1.733, 1.715], [0.517, 0.036, 3.59], [9.808, 3.918, 10.983], [5.421, 0.49, 2.542], [10.763, 2.52, 2.349], [5.787, 2.815, 4.276], [0.745, 2.237, 10.278], [10.038, 11.062, 10.052], [0.974, 5.221, 0.327], [10.407, 2.903, 7.7], [4.425, 3.406, 7.104], [6.356, 5.895, 3.507], [0.694, 10.202, 6.107], [5.738, 3.733, 9.942], [3.516, 1.212, 10.653], [7.022, 0.088, 4.755], [9.337, 6.923, 1.104], [0.781, 7.473, 5.848], [6.988, 8.655, 2.734], [0.338, 6.649, 2.824], [9.166, 4.888, 3.735], [6.259, 10.799, 11.219], [7.316, 4.74, 0.46], [0.632, 9.187, 8.688], [0.977, 2.64, 4.795], [4.229, 9.027, 1.072], [1.707, 4.439, 2.724], [1.808, 4.248, 7.054], [1.335, 11.014, 11.182], [5.814, 7.933, 5.379], [8.027, 6.817, 6.861], [10.344, 5.412, 6.742], [2.812, 4.545, 9.58], [3.094, 6.681, 1.659], [3.554, 5.558, 4.658], [10.028, 10.659, 1.298], [7.738, 10.423, 7.198], [8.123, 4.867, 8.912]]}}, "structure_relaxed_by_dft": {"cubic_cell_side_angstrom": 11.361, "positions_angstrom": {"Al": [[8.669, 5.13, 7.161], [9.912, 7.585, 10.821], [8.417, 10.832, 5.606], [1.887, 0.865, 10.03], [7.981, 3.857, 10.322], [3.334, 4.541, 7.868], [5.619, 4.705, 0.122], [1.506, 5.879, 1.841], [3.739, 8.015, 8.206], [0.665, 1.857, 3.209], [1.851, 8.821, 5.463], [3.671, 7.489, 0.341], [5.544, 1.004, 4.224], [1.693, 10.121, 7.641], [11.13, 10.262, 11.218], [0.949, 7.947, 9.951], [3.752, 6.035, 9.752], [10.846, 10.885, 4.911]], "La": [[8.056, 7.306, 4.353], [5.278, 9.924, 6.334], [0.033, 4.46, 9.112], [7.739, 10.785, 2.42], [9.827, 3.055, 5.371], [7.797, 10.49, 9.554], [9.807, 1.619, 0.272], [7.055, 7.532, 0.744], [4.387, 7.573, 3.423], [11.239, 8.837, 2.559], [2.368, 3.298, 0.372], [4.173, 10.182, 10.514], [6.683, 2.641, 7.922], [3.061, 10.987, 2.81], [5.893, 1.669, 0.273], [5.565, 5.342, 5.821], [10.153, 4.954, 1.612], [10.67, 0.773, 8.039], [3.695, 3.449, 3.391], [7.246, 3.803, 2.917], [1.133, 5.367, 5.066], [2.574, 1.839, 6.405], [6.727, 7.103, 8.7], [10.43, 7.783, 7.355]], "N": [[7.881, 1.861, 9.938], [9.442, 9.618, 4.47], [2.823, 7.691, 10.003], [4.757, 3.629, 1.323], [10.926, 6.778, 9.417], [5.043, 6.388, 11.025], [7.667, 3.908, 6.244], [5.264, 9.067, 8.703], [4.005, 0.492, 5.073], [9.758, 0.722, 5.798], [8.277, 8.195, 10.104], [1.874, 0.455, 8.243], [2.985, 9.038, 6.919], [0.072, 8.51, 0.119], [4.26, 6.199, 7.974], [2.442, 8.943, 3.769]], "O": [[2.206, 1.795, 2.321], [7.839, 1.727, 1.695], [0.492, 0.087, 3.564], [9.7, 3.873, 10.888], [5.345, 0.496, 2.524], [10.659, 2.606, 2.392], [5.762, 2.758, 4.322], [0.775, 2.228, 10.294], [10.092, 11.043, 10.012], [0.886, 5.171, 0.353], [10.393, 2.865, 7.646], [4.45, 3.37, 7.164], [6.245, 5.816, 3.55], [0.702, 10.222, 6.084], [6.027, 3.774, 10.021], [3.562, 1.19, 10.65], [6.964, 0.03, 4.716], [9.278, 7.097, 1.118], [0.732, 7.493, 5.779], [6.902, 8.604, 2.748], [0.259, 6.608, 2.821], [9.068, 5.085, 3.704], [6.363, 10.645, 11.349], [7.392, 4.818, 0.554], [0.641, 9.171, 8.66], [0.934, 2.646, 4.806], [4.237, 8.944, 1.116], [1.708, 4.417, 2.76], [1.818, 4.239, 7.088], [1.393, 10.987, 11.194], [5.767, 7.865, 5.43], [8.077, 6.793, 6.794], [10.372, 5.387, 6.712], [2.883, 4.514, 9.616], [3.018, 6.622, 1.665], [3.524, 5.53, 4.703], [9.986, 10.649, 1.263], [7.703, 10.381, 7.164], [8.154, 4.869, 8.837]]}}, "run_times": ["melt and quench on the learned potential PET-MAD-S 1.6 (with VASP's single points, to correct its pressure), 6 runs (97 to 99 atoms): 6,876 to 7,083 s each on 4 vCPUs (AMD EPYC).", "r²SCAN+rVV10 relaxation in VASP, 6 runs (97 to 99 atoms): 483 to 1,928 s each on 16 vCPUs (AMD EPYC).", "r²SCAN response to a field in VASP, 4 runs (97 to 99 atoms): 2,030 to 3,954 s each on 16 vCPUs (AMD EPYC).", "r²SCAN+rVV10 force constants in VASP, 4 runs (97 to 99 atoms): 704 to 1,454 s each on 16 vCPUs (AMD EPYC).", "r²SCAN+rVV10 elastic constants in VASP, 6 runs (97 to 99 atoms): 1,141 to 2,005 s each on 16 vCPUs (AMD EPYC, Intel Xeon).", "HSE06 levels in VASP, 4 runs (97 to 99 atoms): 301 to 482 s each on 16 vCPUs (AMD EPYC).", "r²SCAN optical spectrum in VASP, 4 runs (97 to 99 atoms): 870 to 1,671 s each on 16 vCPUs (AMD EPYC, Intel Xeon)."]}